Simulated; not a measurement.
{"formula": "Ca3AgBi3", "space_group": "C2/m", "property": "orbital make-up of the electronic states", "method": {"name": "r²SCAN+rVV10, with Löwdin's projections of the states", "program": "our DFT code", "known_error": "In our tests on 61 crystals, our DFT code and VASP agreed within 0.05 eV on a centre and 1 point on a share nine times in ten, but another choice of orbitals often changes a share by 10 to 60% of itself, and typically moves a centre by 0.1 eV, or by 0.3 for an early metal's d and 0.7 for a metal's p."}, "notes": ["Our DFT code projects the states on free atoms' orbitals, made orthogonal by Löwdin's method, and our own script averages over energy, so counts and shares are approximate.", "A shell's centre is the mean energy of the middle 80% of its filled states, over all its element's atoms, and its marks are the means around their 10% and 90% points. Its count includes its share of the bonds, so a formally empty shell has one too.", "Energies are from the Fermi level, and states are counted down to −12 eV, or −17 for Bi 6s and Bi 6p. A shell may have gaps between its marks, so its centre is a mean and needn't be a level. Weight in a distant band can pull a mark far out, and the centre too.", "Densities of states are of both spins, and are converged to about 5%, except beside narrow peaks and in dips. Those at the Fermi level are averaged over about 0.1 eV, so beside a steep edge they take in its tail.", "The rest of the states lies in shells that aren't named, such as most elements' outer s, or in no orbital, as between the atoms. Most metals' empty p shells aren't projected on, so their neighbours' counts and shares take in part of that weight.", "The empty d shell of Ca is projected on for the shares, and not for the counts.", "The d shell of Ca is wide enough to take in part of the neighbours' states, so its weight at the Fermi level can be too high.", "These states are calculated without spin–orbit coupling, which would split Bi 6p."], "values": {"filled_shells": {"Ag 4d": {"electrons_per_atom": 9.9, "centre_eV": -5.18, "lower_mark_eV": -5.5, "upper_mark_eV": -4.4}, "Bi 6s": {"electrons_per_atom": 1.8, "centre_eV": -11.0, "lower_mark_eV": -11.7, "upper_mark_eV": -8.2}, "Bi 6p": {"electrons_per_atom": 4.4, "centre_eV": -2.38, "lower_mark_eV": -4.5, "upper_mark_eV": -0.8}}, "states_at_the_fermi_level_per_eV_per_atom": 0.09, "mean_states_per_eV_per_atom_in_ranges_from_the_fermi_level": {"−1.5 to 0 eV": 0.44, "−0.3 to 0 eV": 0.088, "0 to 0.3 eV": 0.16, "0 to 1.5 eV": 0.38}, "shares_at_the_fermi_level_percent": {"Bi 6p": 60, "Ca 3d": 28, "Bi 6s": 3, "Ag 4d": 2, "the rest": 6}, "states_at_the_fermi_level_per_eV_per_atom_of_its_element": {"Ca 3d": 0.06, "Ag 4d": 0.015, "Bi 6s": 0.006, "Bi 6p": 0.13}}, "structure": {"cell": {"a": 12.178, "b": 4.628, "c": 15.065, "beta": 102.61}, "sites": [["Ca", "4i", 0.0501, 0, 0.3969], ["Ca", "4i", 0.0772, 0, 0.9139], ["Ca", "4i", 0.2346, 0, 0.2203], ["Ag", "4i", 0.2798, 0, 0.6157], ["Bi", "4i", 0.3468, 0, 0.9261], ["Bi", "4i", 0.3565, 0, 0.4314], ["Bi", "4i", 0.4818, 0, 0.7625]], "relaxed_in": "r²SCAN+rVV10", "starting_structure": "a calculated one from the Alexandria database"}, "ground_state": {"method": "r²SCAN+rVV10", "program": "our DFT code", "energy_above_hull_meV_per_atom": 71, "magnetic_order": "none"}, "notes_on_the_results": {"notes": ["Within 1.5 eV of the Fermi level the density of states, per eV and atom and averaged over about 0.1 eV, is highest (0.74) at −1.15 eV. Within 1.5 eV of the Fermi level it is lowest (0.083) at −0.10 eV.", "The remaining notes are on the crystal's structure and ground state.", "Spin–orbit coupling takes the ground state's density of states at the Fermi level from 0.09 to 0.14 per eV per atom."]}, "run_times": {"this_property": ["Our DFT code, r²SCAN+rVV10 single point with density of states, 2 runs (14 atoms, 192 k-points, 1,125-point k-mesh for the density of states): 1.9 to 2.2 min each on 16 vCPUs (Intel Xeon).", "Of these, the runs added for the analysis of the shells (methods run: r²SCAN+rVV10) used 31 vCPU-minutes.", "Of these, the runs added for the analysis of the Fermi level (methods run: r²SCAN+rVV10) used 35 vCPU-minutes.", "A calculation may also rest on runs that weren't added for it."]}}